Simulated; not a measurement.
{"formula": "LuVO4", "space_group": "I4_1/a", "property": "dielectric response", "method": {"name": "r²SCAN perturbation theory, at 0 K", "program": "dft", "known_error": "In our tests against measurements, in r²SCAN, electronic permittivities under 5, in transition metals' compounds, were typically 10% off (4 crystals), and static ones under 20 were 4% off (85, mostly measured at room temperature)."}, "notes": ["The indices and the reflectance, at normal incidence, hold well below the gap and above the vibrations, and the polarisability is by Clausius and Mossotti's relation. A single permittivity is a mean over directions, and the single index and the reflectance follow from the mean electronic permittivity. The principal indices are listed lowest first, and the birefringence is their spread.", "Tensors have x along a and y in the plane of a and b, and a Born tensor is that of the atom at its site's listed position, with a row for each direction of the field.", "The listed frequencies are harmonic, at Γ and transverse, with each degenerate set given once. Stability away from Γ wasn't calculated.", "The remaining notes are on the crystal's structure and ground state.", "A real form can lie above another if it is made at high pressure or temperature. DFT can also misrank two forms, as r²SCAN puts rutile above anatase, and hcp Co above bcc.", "In our tests on thirteen oxides of pentavalent V, the gap in r²SCAN was from 13% narrower than the measured one to 30% wider, and more often wider."], "structure": {"origin_choice": 2, "cell": {"a": 4.97, "c": 10.991}, "sites": [["Lu", "4a", 0, 0.25, 0.125], ["V", "4b", 0, 0.25, 0.625], ["O", "16f", 0.1502, 0.006, 0.2938]], "relaxed_in": "r²SCAN", "starting_structure": "a calculated one from the Materials Project"}, "values": {"static_permittivity": 15.9, "electronic_permittivity": 4.84, "ionic_permittivity": 11.1, "refractive_index": 2.2, "principal_refractive_indices": [2.123, 2.238, 2.238], "birefringence": 0.116, "reflectance_below_the_gap": 0.141, "electronic_polarisability_Å3_per_formula_unit": 9.1, "static_permittivity_tensor": [[17.8, 0, 0], [0, 17.8, 0], [0, 0, 12.2]], "electronic_permittivity_tensor": [[5.01, 0, 0], [0, 5.01, 0], [0, 0, 4.51]], "born_charges_e": [{"site": "Lu", "mean": 4.44, "tensor": [[4.59, 0.2, 0], [-0.2, 4.59, 0], [0, 0, 4.14]]}, {"site": "V", "mean": 4.51, "tensor": [[4.73, -0.35, 0], [0.35, 4.73, 0], [0, 0, 4.07]]}, {"site": "O", "mean": -2.24, "tensor": [[-1.9, -0.95, 0.43], [-1.03, -2.76, 0.87], [0.31, 0.91, -2.05]]}], "infrared_active_frequencies_cm-1": [167, 171, 224, 265, 363, 493, 732, 744], "permittivity_that_each_adds": [5.55, 1.07, 0.77, 0.83, 0.64, 0.12, 0.55, 1.53], "other_optical_frequencies_cm-1": [114, 134, 190, 214, 258, 325, 336, 350, 376, 437, 449, 512, 764, 819, 826, 843], "highest_polar_longitudinal_frequency_cm-1": 915}, "measured": ["Measured: highest zone-centre phonon 830 cm⁻¹ (Raman)."], "ground_state": {"method": "r²SCAN", "program": "dft", "energy_above_hull_meV_per_atom": 21, "magnetic_order": "none"}, "notes_on_the_results": {"notes": ["Of the 11.1 that the ions add to the mean permittivity, 5.55 comes from the vibration at 167 cm⁻¹ (kinetic energy 65% O and 28% Lu), 1.53 from that at 744 cm⁻¹ (63% O and 37% V) and 1.07 from that at 171 cm⁻¹ (41% V, 36% Lu and 22% O). The polar vibrations' mean frequency, weighted by what each adds and taken over inverse squares, is 202 cm⁻¹.", "The lowest optical vibration's kinetic energy is 96% Lu, and the highest one's 100% O.", "The structure's symmetry forbids piezoelectricity.", "The remaining notes are on the crystal's structure and ground state.", "The crystal's relaxation began in space group C2/c with 12 atoms in the primitive cell, and ended within 0.03 Å of the higher symmetry of space group I4_1/a.", "The crystal lies 21 meV per atom above another structure of this formula, a measured one (COD 9013518) in space group I4_1/amd."]}, "run_times": {"this_property": ["r²SCAN DFPT Γ-point phonons, permittivity and Born charges with their ground state (12 atoms, 128 k-points): 2.1 min on 16 vCPUs (AMD EPYC)."]}}